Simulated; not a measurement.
{"formula": "MnCoNiZn", "space_group": "F-43m", "property": "magnetic ground state among collinear orders", "method": {"name": "r²SCAN", "program": "dft", "known_error": "On metals of V to Ni other than oxides and halides in our tests, it told rightly whether a magnet has a net moment or is an antiferromagnet in 82 of 96, made strong magnets' net moments 14% too large on average, and gave moments to 13 of 22 that have no magnetic order. Its competing phases and elements may have used any of our builds. Put on one zero, their energies agreed within 0.13 meV per atom in nine of ten, but about one magnetic run in fifty ended in another state."}, "notes": ["The moments are spins alone, and a site's is that within a sphere whose radius is about 0.4 of its atom's shortest bond.", "Moments that are too large can reverse the polarisation's sign, as they do in iron.", "r²SCAN puts the magnetic metals Cr, Fe and Co too low in energy beside many of their compounds, so one that has been made can seem unstable, most of all where that element is among its competing phases.", "In our tests r²SCAN made most magnetic metals' net moments too large, a few by over half. A weak moment can be several times too large, and even a large one may not be real."], "caution": "Some of these results are doubtful; see the notes after them.", "values": {"magnetic_order": "ferromagnetic", "kind_of_order_is_decided_in_this_method": true, "net_moment_μB_per_formula_unit": 4.83, "magnetisation_T": 1.2, "site_moments_μB": {"Mn": 3.3, "Co": 1.34, "Ni": 0.49, "Zn": -0.07}, "spin_polarisation_at_fermi_level_percent": -19, "list_of_orders": [{"order": "parallel spins", "energy_meV_per_magnetic_atom": 0}, {"order": "spins opposed in 1/4 of the Co–Mn pairs at 2.48 Å, none of the Co–Co pairs at 4.04 Å and 1/4 of the Co–Mn pairs at 4.74 Å", "energy_meV_per_magnetic_atom": 67}, {"order": "spins opposed in 1/4 of the Co–Mn pairs at 2.48 Å, half of the Co–Co pairs at 4.04 Å and 7/12 of the Co–Mn pairs at 4.74 Å", "energy_meV_per_magnetic_atom": 86}, {"order": "Co opposed to Mn (spins opposed in all of the Co–Mn pairs at 2.48 Å, none of the Co–Co pairs at 4.04 Å and all of the Co–Mn pairs at 4.74 Å)", "energy_meV_per_magnetic_atom": 281}]}, "structure": {"cell": {"a": 5.722}, "sites": [["Mn", "4a", 0, 0, 0], ["Co", "4c", 0.25, 0.25, 0.25], ["Ni", "4d", 0.75, 0.75, 0.75], ["Zn", "4b", 0.5, 0.5, 0.5]], "relaxed_in": "r²SCAN", "starting_structure": "a calculated one from the Open Quantum Materials Database"}, "ground_state": {"method": "r²SCAN", "program": "dft", "energy_above_hull_meV_per_atom": 70}, "notes_on_the_results": {"notes": ["By their coarse meshes of k-points, the list's energies can be several meV off.", "The polarisation is averaged over about 0.1 eV, and is negative since it favours the minority spin.", "This is the lowest state found from ten collinear starts. The list's distances and energies, per Mn or Co atom, are from rougher runs with fewer k-points, on the structure relaxed from parallel spins. With the two compared states relaxed and with the full k-points, the best other state of short period (spins opposed in 1/4 of the Co–Mn pairs at 2.48 Å, half of Co–Co at 4.04 Å and 3/4 of Co–Mn at 4.74 Å) lies 80 meV per Mn or Co atom higher. An order that turns over less often, as with two layers up and two down, or unevenly, as with one spin in four, lies closer to parallel spins, at +60 meV per Mn or Co atom with the full k-points, but isn't counted as the best other state. The list leaves out further states, from +90 up."]}}